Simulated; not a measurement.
{"formula": "RbCu2VS4", "space_group": "Ama2", "property": "relaxed structure and ground state", "method": {"name": "PBEsol", "program": "VASP 6.6.1", "in_general": "The crystal is relaxed with density functional theory in VASP, a plane-wave PAW code, using PBEsol, a GGA functional, with spin. DFT starts from a learned potential's guess (PET-MAD or PET-OMat) where that lies near the starting structure, and from the starting structure too where the guess goes far. A few collinear magnetic orders are tried wherever a moment survives, and the relaxation keeps the starting symmetry unless such an order lowers it. All this is at 0 K, for perfectly ordered crystals, without zero-point energy, spin–orbit coupling, a Hubbard U or long-range dispersion forces. VASP gives the energies, forces and stresses, and our own optimiser moves the atoms and the cell, with the stress corrected for the finite cutoff."}, "values": {"volume_Å3_per_atom": 22.07, "density_g_per_cm3": 3.68, "formation_energy_eV_per_atom": -0.85, "band_gap_eV": 1.11, "least_direct_gap_eV": 1.23, "magnetic_order": "none"}, "structure": {"cell": {"a": 7.308, "b": 18.103, "c": 5.338}, "sites": [["Rb", "4b", 0.25, 0.1827, 0], ["Cu", "4a", 0, 0, 0.2608], ["Cu", "4b", 0.25, 0.3949, 0.2445], ["V", "4b", 0.25, 0.3927, 0.745], ["S", "4b", 0.25, 0.2968, 0.5071], ["S", "4b", 0.25, 0.4933, 0.5087], ["S", "8c", 0.0065, 0.3933, 0.9814]], "relaxed_in": "PBEsol", "starting_structure": "a measured one from the Crystallography Open Database", "before_relaxation": {"space_group": "Ama2", "cell": {"a": 7.382, "b": 18.187, "c": 5.413}, "sites": [["Rb", "4b", 0.25, 0.1822, 0], ["Cu", "4a", 0, 0, 0.2703], ["Cu", "4b", 0.25, 0.3943, 0.2479], ["V", "4b", 0.25, 0.3911, 0.7486], ["S", "4b", 0.25, 0.296, 0.5118], ["S", "4b", 0.25, 0.4924, 0.5159], ["S", "8c", 0.0076, 0.3908, 0.9807]]}}, "measured": ["Measured at an unlisted temperature: a = 7.382 Å, b = 18.187 Å and c = 5.413 Å (Tillinski et al., Acta Crystallographica C, 2001; COD 2011900). The relaxed volume is 2.8% smaller. In the measured cell, the relaxed fractional coordinates put every atom within 0.06 Å of its measured place."], "notes_on_the_results": {"notes": ["Relaxed RbCu₂VS₄: space group Ama2, 16 atoms in the primitive cell, 22.07 Å³ per atom, 3.68 g/cm³", "Neighbours: Rb has 9 S at 3.35 to 3.67 Å [2 more S at 4.21 Å]. Cu1 and Cu2 have 4 S at 2.26 to 2.27 Å and 2 V at 2.67 Å [CuS₄ tetrahedron, angles 103 to 117°]. V has 4 S (1 at 2.15, 2 at 2.18 and 1 at 2.21 Å) and 4 Cu at 2.67 Å [VS₄ tetrahedron]. S1 has 1 V at 2.15 Å, 1 Cu at 2.26 Å (V–S–Cu 74°) and 4 Rb (1 at 3.35, 1 at 3.41 and 2 at 3.67 Å). S2 has 1 V at 2.21 Å, 3 Cu at 2.27 Å and 1 Rb at 3.43 Å. S3 has 1 V at 2.18 Å, 2 Cu at 2.26 and 2.27 Å and 2 Rb at 3.47 and 3.62 Å. The shortest Cu–Cu distance is 3.65 Å.", "Formation energy: −0.850 eV per atom, from bcc Rb (space group Im-3m), fcc Cu (space group Fm-3m), bcc V (space group Im-3m) and orthorhombic S₈ (space group Fddd).", "Magnetism: no moments survive from a start with parallel spins.", "Band gap (PBEsol): 1.11 eV, indirect, from the zone-boundary point k = (0, 0.5, 0.5) to Γ. The least direct gap is 1.23 eV, at the zone-boundary point k = (0, 0.5, 0.5). Here k is in the reciprocal axes of the conventional cell."]}, "run_times": {"this_calculation": ["VASP, PBEsol single point, 2 runs (16 atoms): 75 s (20 k-points, spin-polarised, light settings) and 96 s (72 k-points) on 32 vCPUs (AMD EPYC).", "The learned potential PET-OMat, finite-difference Hessian to precondition DFT's relaxation (16 atoms): 12 s on 4 vCPUs (AMD EPYC).", "VASP, PBEsol relaxation (16 atoms, 20 k-points, 4 steps): 1.8 min on 32 vCPUs (AMD EPYC).", "VASP, PBEsol single point with band energies (16 atoms, 36 k-points, bands at 113 k-points): 3.6 min on 32 vCPUs (AMD EPYC).", "Together these used 4.4 vCPU-hours."]}}